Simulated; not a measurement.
{"formula": "MoNi14Rh", "space_group": "Amm2", "property": "plasma frequency and Fermi velocity", "method": {"name": "r²SCAN", "program": "The DFT code and BoltzTraP2 26.3.1", "known_error": "In our tests on 28 metals, its plasma frequencies missed the measured ones by 13% in the median and were mostly too high, most of all in the magnets Fe and FeSn, at 1.7 and 2.6 times the measured."}, "notes": ["BoltzTraP2 interpolated the bands from 3848 irreducible k-points. The sums over the Fermi surface are at 300 K, without spin–orbit coupling. The plasma frequency is Drude's, unscreened. All electrons are taken to have one mean free path λ, which isn't calculated. Correlations that make electrons heavier are left out.", "These are the figures of the magnetic order that is given, and can change much with that order.", "The remaining notes are on the crystal's structure and ground state.", "r²SCAN can give a metal moments that are too large, or that the real one lacks, and can choose the wrong order."], "structure": {"cell": {"a": 8.188, "b": 5.005, "c": 8.68}, "sites": [["Mo", "2a", 0, 0, 0], ["Ni", "2b", 0.5, 0, 0.1657], ["Ni", "2b", 0.5, 0, 0.6659], ["Ni", "4c", 0.2528, 0, 0.8319], ["Ni", "4c", 0.2541, 0, 0.331], ["Ni", "4d", 0, 0.2485, 0.7487], ["Ni", "4e", 0.5, 0.2492, 0.9157], ["Ni", "8f", 0.2563, 0.2482, 0.0835], ["Rh", "2a", 0, 0, 0.5]], "relaxed_in": "r²SCAN", "starting_structure": "a calculated one from the Alexandria database"}, "values": {"plasma_frequency_eV": 3.3, "rms_fermi_velocity_1e5_m_per_s": 2.0, "resistivity_times_mean_free_path_1e-16_ohm_m2": 10.8, "lowest_plasma_frequency_eV": 2.37, "highest_plasma_frequency_eV": 3.73, "resistivity_times_mean_free_path_along_best_axis_1e-16_ohm_m2": 8.12, "resistivity_times_mean_free_path_along_worst_axis_1e-16_ohm_m2": 18.4, "spin_polarisation_of_current_percent": 9}, "ground_state": {"method": "r²SCAN", "program": "dft", "energy_above_hull_meV_per_atom": 78, "magnetic_order": "ferromagnetic"}, "notes_on_the_results": {"notes": ["The plasma frequency is 3.73 eV along b, 3.62 along c and 2.37 along a, with a root mean square of 3.30.", "The resistivity times λ is 8.12 × 10⁻¹⁶ Ω m² along b, 10.0 along c and 18.4 along a, with a harmonic mean of 10.8.", "The mean plasma frequency is 2.44 eV for the majority spin and 2.22 eV for the minority spin, which add in squares. In these sums the two spins have 0.22 and 0.94 states per eV and atom, with root-mean-square velocities of 3.36 and 1.50 × 10⁵ m/s. With one relaxation time, the current's spin polarisation is 9%, in favour of the majority spin."]}, "run_times": {"this_property": ["r²SCAN single point with band energies, 33 runs (16 atoms, 1,296 k-points, spin-polarised): from 2.5 min to 7.9 min (both of those: bands at 230 k-points) on 16 vCPUs (Intel Xeon), summing to 2.4 h.", "BoltzTraP2, band interpolation and Boltzmann transport, 4 runs (16 atoms, 33 bands): from 8 s (90 irreducible k-points) to 16 s (1,379 irreducible k-points) on 4 vCPUs (AMD EPYC), summing to 46 s.", "BoltzTraP2, band interpolation and Boltzmann transport (16 atoms, 33 bands, 3,848 irreducible k-points): 67 s on 32 vCPUs (AMD EPYC).", "Together these used 39 vCPU-hours."]}}